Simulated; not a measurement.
{"material": "amorphous Ge₄₂Sb₁₉Se₃₉", "family": "selector and phase-change alloys", "design": {"base": "Ge", "second": "Se", "second_percent": 39, "third": "Sb", "third_percent": 19, "fourth": null, "fourth_percent": 0}, "nominal_atomic_percent": {"Ge": 42.0, "Sb": 19.0, "Se": 39.0}, "method": "One cell of this glass, which learned potentials quenched from the melt and DFT then relaxed. One cell's values scatter about the glass's. The melts were cooled under a load, which was chosen to bring six trial glasses near their measured densities. So fast a quench leaves more disorder than a real glass has, and the composition may really crystallise or unmix. VASP then calculated the cells in r²SCAN+rVV10 at one k-point, without spin. A cell counts as relaxed if no force is over 0.15 eV/Å. A learned potential proposes how the ions follow a strain or a field, and directions in which it slides are pinned. That can leave one cell's modulus a fifth too high. The moduli are Voigt's averages, an upper bound. Neighbours are counted within 0.4 Å of the sum of their covalent radii but not across four-membered rings, and their means are over the atoms. The mean bond length averages each kind of bond's median. The formation energy is from the elements' crystals and molecules, whose runs had their own cutoff and k-meshes, with no correction. The electrons' responses are plain r²SCAN's. The spectrum is of independent electrons on a finer mesh, with the empty bands raised by HSE06's shift. Tauc's line is fitted where α is 100,000 to 400,000 per cm. The index is at 1550 nm, from that spectrum alone. The index leaves out the defects' absorption, below the Tauc gap or under 0.25 eV in r²SCAN. A nearly gapless cell's index can be a fifth from the others'.", "check_against_measurements": {"summary": "Against measurements on chalcogenide films and glasses, this method's mean error, and its root-mean-square error in a change, were: density 3% low and 4% (32 cases, and 1 with no value); Young's modulus 14% low and 20% (32 cases); index 7% high and 11% (18 cases); dielectric constant κ 4% high and 24% (8 cases, and 2 with no value); Tauc gap 22% low and 29% (27 cases). Over amorphous materials of all sorts, they were 1% high and 2% for 50 bond lengths, and 1% high and 13% for 53 coordination numbers. Between like materials the Tauc gap did no better than predicting no change. There were too few cases to judge dielectric constant κ. No formation energy or thermal conductivity was compared.", "properties": {"density": {"bar": "met", "least_change_taken_as_resolved": "10%"}, "Young's modulus": {"bar": "missed, with an error in a change of 20%, against a bar of 13% and 44% for predicting no change", "least_change_taken_as_resolved": "22%"}, "refractive index": {"bar": "missed, with an error in a change of 11%, against a bar of 3.5% and 22% for predicting no change", "least_change_taken_as_resolved": "13%"}, "mean bond length": {"bar": "missed, with an error in a change of 2.7% among films, against a bar of 2% and 22% for predicting no change", "least_change_taken_as_resolved": "4%"}, "mean coordination number": {"bar": "missed, with an error in a change of 13% (15% among films), against a bar of 10% and 69% for predicting no change", "least_change_taken_as_resolved": "17%"}}, "failed": {"Tauc gap, between like materials": "an error in a change of 29%, against a bar of 9% and 24% for predicting no change"}}, "doubts": ["Its gap in r²SCAN is under 0.25 eV on the spectrum's finer mesh, and defect levels often inflate such a cell's ε∞, which here is 14.7."], "atoms_in_the_cell": {"Ge": 43, "Sb": 20, "Se": 40}, "density_g_per_cm3": 5.144, "youngs_modulus_gpa": 36.66, "mean_coordination": 3.029, "mean_bond_length_angstrom": 2.546, "formation_energy_ev_per_atom": -0.059, "static_dielectric_constant": 23.67, "refractive_index": 4.26, "tauc_gap_ev": 0.664, "bulk_modulus_gpa": 26.028, "shear_modulus_gpa": 14.487, "electronic_dielectric_constant": 14.656, "hse06_gap_between_levels_at_gamma_ev": 0.635, "failures": [], "structure_from_the_learned_potential": {"cubic_cell_side_angstrom": 14.179, "positions_angstrom": {"Ge": [[5.323, 8.377, 8.223], [13.148, 8.163, 5.292], [11.392, 5.525, 7.558], [9.597, 5.842, 5.89], [6.504, 5.443, 5.473], [2.843, 9.491, 5.477], [1.881, 11.341, 2.489], [12.668, 6.182, 0.735], [8.904, 8.158, 7.079], [4.546, 2.655, 13.826], [10.176, 3.543, 2.644], [9.505, 1.133, 2.095], [9.205, 3.562, 4.915], [0.678, 4.237, 5.924], [9.418, 8.239, 3.441], [7.538, 14.045, 0.733], [3.832, 10.203, 7.616], [12.951, 2.966, 13.194], [11.477, 4.007, 10.723], [2.713, 5.693, 6.558], [12.586, 4.281, 2.317], [10.4, 6.927, 0.416], [5.529, 7.604, 12.356], [5.463, 11.331, 12.715], [10.162, 11.885, 14.132], [7.253, 5.024, 13.865], [5.221, 13.043, 0.409], [2.81, 13.287, 5.632], [1.647, 0.962, 6.716], [9.796, 1.457, 6.096], [9.927, 7.561, 12.297], [2.51, 1.459, 2.064], [11.009, 10.329, 10.772], [7.346, 12.598, 6.779], [8.861, 5.405, 1.528], [4.159, 12.357, 2.566], [7.775, 11.369, 9.055], [7.02, 12.562, 11.191], [1.375, 11.367, 4.88], [2.356, 9.859, 9.535], [6.005, 2.209, 6.613], [13.286, 3.911, 7.794], [7.535, 13.279, 3.975]], "Sb": [[13.012, 13.646, 2.775], [4.067, 6.055, 8.968], [2.584, 7.813, 12.575], [13.015, 11.026, 5.685], [11.017, 1.341, 10.3], [1.63, 7.337, 9.924], [13.759, 5.411, 12.62], [2.136, 5.309, 13.939], [0.346, 11.769, 12.122], [4.635, 8.64, 3.653], [12.034, 1.558, 7.666], [14.087, 9.024, 13.041], [13.587, 8.45, 1.783], [3.528, 14.023, 9.831], [12.317, 7.938, 10.892], [0.736, 3.537, 9.911], [3.07, 2.412, 8.428], [4.642, 12.712, 7.466], [3.123, 9.338, 1.231], [13.736, 1.219, 11.274]], "Se": [[5.237, 6.158, 0.22], [5.487, 11.128, 4.114], [14.011, 5.362, 4.001], [3.527, 0.43, 13.85], [4.051, 5.409, 4.673], [10.139, 11.206, 8.704], [3.346, 11.016, 11.566], [7.884, 6.218, 11.808], [10.996, 6.574, 4.034], [9.924, 5.345, 9.425], [10.565, 3.386, 13.043], [12.132, 11.287, 3.264], [6.865, 2.735, 13.25], [0.674, 12.851, 1.063], [8.718, 13.575, 12.704], [6.248, 9.419, 13.849], [5.904, 0.466, 10.698], [7.497, 7.011, 2.755], [9.398, 9.759, 5.2], [4.16, 3.3, 1.878], [9.138, 9.863, 12.205], [13.812, 2.514, 1.239], [11.939, 12.268, 11.892], [8.042, 0.708, 7.625], [1.745, 7.356, 2.159], [13.911, 13.974, 7.589], [6.93, 9.169, 9.812], [6.598, 4.286, 7.694], [4.087, 0.231, 3.854], [12.185, 7.798, 7.549], [3.212, 3.652, 12.137], [10.028, 14.033, 4.321], [7.049, 2.701, 4.328], [8.18, 11.956, 1.876], [1.384, 7.839, 6.455], [6.493, 7.993, 6.205], [10.367, 9.095, 1.442], [0.369, 11.162, 9.552], [1.046, 2.189, 4.779], [11.328, 0.012, 0.799]]}}, "structure_relaxed_by_dft": {"cubic_cell_side_angstrom": 14.118, "positions_angstrom": {"Ge": [[5.304, 8.337, 8.171], [13.001, 8.453, 5.375], [11.342, 5.416, 7.524], [9.505, 5.707, 5.869], [6.514, 5.426, 5.445], [2.821, 9.534, 5.443], [1.867, 11.506, 2.442], [12.573, 6.081, 0.724], [8.881, 8.055, 7.071], [4.445, 2.636, 13.672], [9.976, 3.481, 2.591], [9.15, 1.171, 2.01], [9.141, 3.383, 4.939], [0.573, 4.204, 5.882], [9.412, 8.138, 3.446], [7.512, 0.05, 0.4], [3.819, 10.177, 7.605], [12.857, 2.853, 13.104], [11.414, 3.797, 10.627], [2.652, 5.66, 6.479], [12.44, 4.176, 2.285], [10.322, 6.862, 0.351], [5.363, 7.587, 12.308], [5.524, 11.278, 12.617], [10.129, 11.948, 0.034], [7.113, 4.982, 13.788], [5.26, 13.075, 0.278], [3.033, 13.354, 5.595], [1.932, 1.024, 6.77], [9.831, 1.402, 6.259], [9.79, 7.51, 12.167], [2.553, 1.441, 2.157], [10.895, 10.291, 10.702], [7.323, 12.629, 6.75], [8.741, 5.383, 1.487], [4.285, 12.341, 2.463], [7.721, 11.339, 8.988], [7.059, 12.501, 11.101], [1.492, 11.522, 4.865], [2.368, 9.806, 9.551], [5.956, 2.274, 6.75], [13.107, 3.664, 7.703], [8.014, 13.772, 3.685]], "Sb": [[12.71, 13.685, 2.948], [4.045, 5.978, 8.888], [2.348, 7.754, 12.572], [13.105, 11.352, 5.799], [11.182, 1.148, 9.986], [1.616, 7.281, 9.844], [13.593, 5.325, 12.489], [1.978, 5.237, 13.919], [0.262, 11.653, 12.173], [4.553, 8.68, 3.569], [12.245, 1.148, 7.361], [13.785, 8.923, 13.1], [13.447, 8.324, 1.928], [3.316, 13.968, 9.768], [12.196, 7.92, 10.712], [0.742, 3.53, 9.75], [3.269, 2.526, 8.48], [4.687, 12.673, 7.546], [2.99, 9.412, 1.233], [13.836, 1.185, 11.124]], "Se": [[5.102, 6.118, 0.216], [5.667, 11.026, 3.891], [13.96, 5.288, 3.884], [3.413, 0.429, 13.786], [4.059, 5.371, 4.657], [10.077, 11.133, 8.623], [3.331, 11.074, 11.508], [7.696, 6.217, 11.74], [10.932, 6.437, 4.03], [9.862, 5.2, 9.374], [10.459, 3.249, 12.925], [12.163, 11.21, 3.36], [6.728, 2.759, 12.921], [0.49, 12.966, 1.126], [8.801, 13.588, 12.481], [6.14, 9.341, 13.833], [5.894, 0.392, 10.672], [7.431, 6.976, 2.76], [9.446, 9.659, 5.213], [4.189, 3.293, 1.796], [9.073, 9.831, 12.199], [13.741, 2.44, 1.211], [11.89, 12.265, 11.675], [7.947, 0.821, 7.739], [1.752, 7.332, 2.223], [0.782, 13.656, 8.228], [6.924, 9.119, 9.754], [6.625, 4.402, 7.731], [4.324, 0.269, 3.786], [12.14, 7.772, 7.631], [3.047, 3.638, 12.047], [10.166, 13.549, 4.912], [6.905, 2.731, 4.421], [8.148, 12.087, 1.704], [1.306, 7.87, 6.314], [6.493, 8.0, 6.13], [10.322, 9.033, 1.414], [0.181, 10.784, 9.675], [0.988, 2.102, 4.85], [11.098, 0.136, 0.886]]}}, "run_times": ["melt and quench on a learned NEP in LAMMPS, and an anneal on PET-MAD-S 1.6, 6 runs (97 to 103 atoms): 960 to 1,642 s each on 4 vCPUs (AMD EPYC).", "r²SCAN+rVV10 relaxation in VASP, 6 runs (97 to 103 atoms): 566 to 858 s each on 16 vCPUs (AMD EPYC, Intel Xeon).", "r²SCAN response to a field in VASP, 3 runs (97 to 103 atoms): 2,032 to 3,046 s each on 16 vCPUs (AMD EPYC).", "r²SCAN+rVV10 force constants in VASP, 3 runs (97 to 103 atoms): 485 to 536 s each on 16 vCPUs (AMD EPYC).", "r²SCAN+rVV10 elastic constants in VASP, 6 runs (97 to 103 atoms): 565 to 1,354 s each on 16 vCPUs (AMD EPYC, Intel Xeon).", "HSE06 levels in VASP, 4 runs (97 to 103 atoms): 100 to 177 s each on 16 vCPUs (AMD EPYC, Intel Xeon).", "r²SCAN optical spectrum in VASP, 4 runs (97 to 103 atoms): 397 to 749 s each on 16 vCPUs (AMD EPYC).", "r²SCAN response to a field in VASP, with no result: 67 s on 16 vCPUs (Intel Xeon)."]}